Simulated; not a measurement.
{"material": "amorphous Sm₀.₇Si₀.₃O₁.₆₅ on 4H-SiC", "family": "amorphous insulators on GaN and silicon carbide", "design": {"channel": "4H-SiC", "host": "Sm", "guest": "Si", "share": 0.3, "nitrogen": 0}, "what": "one periodic stack of amorphous Sm₀.₇Si₀.₃O₁.₆₅ and 4H-SiC(0001), with two interfaces", "formula": "Sm26C120H24O73Si131", "method": "Quenched from the melt with the learned potential PET-MAD, and partly relaxed in r²SCAN (our DFT code) with the channel's inner planes held. The barriers use this stack's line-up, HSE06 edges for the channel, and dielectric-dependent PBE0 edges for the vibrating glass. The channel is two mirrored halves, whose backs are capped with hydrogen and face each other across a gap.", "check_against_measurements": {"summary": "Barriers for holes were compared with 18 photoemission values from three groups, mostly of simple oxides on GaN. A change of insulator within one group's values was 0.63 eV off, against 1.03 eV for predicting no change, but among the metal oxides alone it was hardly better than predicting no change. Barriers for electrons failed the same check (1.6 eV off, no better than no change), and oxynitrides, the interface's own dipole and the other properties are unchecked.", "properties": {"barrier for holes": {"bar": "missed, with an error in a change of 0.63 eV, where 0.5 was allowed and predicting no change gives 1.03", "least_change_taken_as_resolved": "0.65 eV"}}, "failed": {"barrier for electrons": "an error in a change of 1.63 eV, against a bar of 0.50 and 1.60 for predicting no change"}}, "known_limit": "Against 12 measured cases on GaN and SiC, ten of this method's conduction edges were within about 0.8 eV, as often high as low. MgO's was about 3 eV too low, and that of an oxide of Al and Ti 1.5 eV too high. So a change in the barrier for electrons between insulators was no better than predicting none. Where our DFT code holds a lanthanide's 4f shell in the core, it uses pslibrary's PAW files with an added f projector. That projector was set by agreement with VASP, so a repeat in VASP isn't wholly independent.", "caveats": ["The learned potential treated Sm as Y. DFT has Sm with its 4f shell in the core, so the edges leave out any 4f levels.", "By our own rule, a cell is partly crystallised if its cations' strongest Bragg peak is over half a perfect crystal's. Glassy ones have 0.15 to 0.4 of it, and some lie between.", "The hybrid's gaps of these glasses can miss those of real films by about 2 eV either way. Silica's is 9.9 eV against a measured 8.9 (Afanas'ev and Stesmans, 2000), and MgO's barriers on GaN are 2.3 eV for holes and 0.1 for electrons, against a measured 1.2 and 2.8 (Supardan and colleagues, 2019)."], "quench_ps": 13.8, "partly_crystallised": false, "strongest_bragg_peak_of_the_cations": 0.203, "barriers_ev": {"electrons": 1.186, "holes": 1.781}, "r2scan_gap_at_one_k_point_ev": 2.273, "largest_force_left_ev_angstrom": 0.059, "structure_from_learned_potential": {"lattice_angstrom": [[9.228, 5.328, 0.0], [-9.228, 5.328, 0.0], [0.0, 0.0, 45.302]], "sites_fractional": [["Si", 0.9992, 0.5057, 0.607], ["Si", 0.1692, 0.8392, 0.6059], ["Si", 0.9972, 0.0071, 0.6073], ["Si", 0.1667, 0.3435, 0.6043], ["Si", 0.3322, 0.6719, 0.6072], ["Si", 0.3362, 0.1687, 0.6033], ["Si", 0.4965, 0.499, 0.607], ["Si", 0.6645, 0.8294, 0.6059], ["Si", 0.5011, 0.0032, 0.6027], ["Si", 0.6666, 0.3367, 0.6026], ["Si", 0.836, 0.6705, 0.6062], ["Si", 0.836, 0.1726, 0.6046], ["C", 0.1656, 0.6701, 0.592], ["C", 0.3348, 0.0029, 0.5902], ["C", 0.1673, 0.1702, 0.5927], ["C", 0.3358, 0.5066, 0.5915], ["C", 0.5011, 0.8362, 0.5915], ["C", 0.4993, 0.3357, 0.5904], ["C", 0.6662, 0.6647, 0.592], ["C", 0.8315, 0.002, 0.5922], ["C", 0.6688, 0.17, 0.5904], ["C", 0.8333, 0.5036, 0.5914], ["C", 0.0005, 0.8404, 0.5927], ["C", 0.9984, 0.3388, 0.5908], ["Si", 0.1663, 0.6667, 0.5502], ["Si", 0.3332, 1.0, 0.5488], ["Si", 0.1664, 0.1667, 0.5498], ["Si", 0.3342, 0.5018, 0.5499], ["Si", 0.5, 0.8333, 0.5496], ["Si", 0.4998, 0.3343, 0.5489], ["Si", 0.6663, 0.6659, 0.55], ["Si", 0.8331, 1.0, 0.5498], ["Si", 0.6675, 0.1671, 0.5487], ["Si", 0.8337, 0.501, 0.5495], ["Si", 0.9997, 0.8348, 0.5502], ["Si", 0.9997, 0.3349, 0.5494], ["C", 0.1667, 0.5, 0.5356], ["C", 0.3333, 0.8333, 0.5356], ["C", 0.1667, 1.0, 0.5356], ["C", 0.3333, 0.3333, 0.5356], ["C", 0.5, 0.6667, 0.5356], ["C", 0.5, 0.1667, 0.5356], ["C", 0.6667, 0.5, 0.5356], ["C", 0.8333, 0.8333, 0.5356], ["C", 0.6667, 1.0, 0.5356], ["C", 0.8333, 0.3333, 0.5356], ["C", 0.0, 0.6667, 0.5356], ["C", 0.0, 0.1667, 0.5356], ["Si", 0.1667, 0.5, 0.4938], ["Si", 0.3333, 0.8333, 0.4938], ["Si", 0.1667, 1.0, 0.4938], ["Si", 0.3333, 0.3333, 0.4938], ["Si", 0.5, 0.6667, 0.4938], ["Si", 0.5, 0.1667, 0.4938], ["Si", 0.6667, 0.5, 0.4938], ["Si", 0.8333, 0.8333, 0.4938], ["Si", 0.6667, 1.0, 0.4938], ["Si", 0.8333, 0.3333, 0.4938], ["Si", 0.0, 0.6667, 0.4938], ["Si", 0.0, 0.1667, 0.4938], ["C", 0.1667, 0.6667, 0.4798], ["C", 0.3333, 0.0, 0.4798], ["C", 0.1667, 0.1667, 0.4798], ["C", 0.3333, 0.5, 0.4798], ["C", 0.5, 0.8333, 0.4798], ["C", 0.5, 0.3333, 0.4798], ["C", 0.6667, 0.6667, 0.4798], ["C", 0.8333, 0.0, 0.4798], ["C", 0.6667, 0.1667, 0.4798], ["C", 0.8333, 0.5, 0.4798], ["C", 0.0, 0.8333, 0.4798], ["C", 0.0, 0.3333, 0.4798], ["Si", 0.1667, 0.6667, 0.4382], ["Si", 0.3333, 0.0, 0.4382], ["Si", 0.1667, 0.1667, 0.4382], ["Si", 0.3333, 0.5, 0.4382], ["Si", 0.5, 0.8333, 0.4382], ["Si", 0.5, 0.3333, 0.4382], ["Si", 0.6667, 0.6667, 0.4382], ["Si", 0.8333, 0.0, 0.4382], ["Si", 0.6667, 0.1667, 0.4382], ["Si", 0.8333, 0.5, 0.4382], ["Si", 0.0, 0.8333, 0.4382], ["Si", 0.0, 0.3333, 0.4382], ["C", 1.0, 0.5, 0.4244], ["C", 0.1667, 0.8333, 0.4244], ["C", 0.0, 0.0, 0.4244], ["C", 0.1667, 0.3333, 0.4244], ["C", 0.3333, 0.6667, 0.4244], ["C", 0.3333, 0.1667, 0.4244], ["C", 0.5, 0.5, 0.4244], ["C", 0.6667, 0.8333, 0.4244], ["C", 0.5, 1.0, 0.4244], ["C", 0.6667, 0.3333, 0.4244], ["C", 0.8333, 0.6667, 0.4244], ["C", 0.8333, 0.1667, 0.4244], ["Si", 1.0, 0.5, 0.3826], ["Si", 0.1667, 0.8333, 0.3826], ["Si", 0.0, 0.0, 0.3826], ["Si", 0.1667, 0.3333, 0.3826], ["Si", 0.3333, 0.6667, 0.3826], ["Si", 0.3333, 0.1667, 0.3826], ["Si", 0.5, 0.5, 0.3826], ["Si", 0.6667, 0.8333, 0.3826], ["Si", 0.5, 1.0, 0.3826], ["Si", 0.6667, 0.3333, 0.3826], ["Si", 0.8333, 0.6667, 0.3826], ["Si", 0.8333, 0.1667, 0.3826], ["C", 0.1667, 0.6667, 0.3687], ["C", 0.3333, 0.0, 0.3687], ["C", 0.1667, 0.1667, 0.3687], ["C", 0.3333, 0.5, 0.3687], ["C", 0.5, 0.8333, 0.3687], ["C", 0.5, 0.3333, 0.3687], ["C", 0.6667, 0.6667, 0.3687], ["C", 0.8333, 0.0, 0.3687], ["C", 0.6667, 0.1667, 0.3687], ["C", 0.8333, 0.5, 0.3687], ["C", 0.0, 0.8333, 0.3687], ["C", 0.0, 0.3333, 0.3687], ["H", 0.1667, 0.6667, 0.3451], ["H", 0.3333, 0.0, 0.3451], ["H", 0.1667, 0.1667, 0.3451], ["H", 0.3333, 0.5, 0.3451], ["H", 0.5, 0.8333, 0.3451], ["H", 0.5, 0.3333, 0.3451], ["H", 0.6667, 0.6667, 0.3451], ["H", 0.8333, 0.0, 0.3451], ["H", 0.6667, 0.1667, 0.3451], ["H", 0.8333, 0.5, 0.3451], ["H", 0.0, 0.8333, 0.3451], ["H", 0.0, 0.3333, 0.3451], ["Si", 0.0005, 0.5031, 0.9997], ["Si", 0.1661, 0.8352, 0.9999], ["Si", 0.0002, 0.0007, 0.9991], ["Si", 0.1674, 0.3352, 0.0014], ["Si", 0.3323, 0.6704, 0.9982], ["Si", 0.3327, 0.1719, 0.0025], ["Si", 0.4988, 0.5013, 0.0028], ["Si", 0.6674, 0.8365, 0.9988], ["Si", 0.4952, 0.0054, 0.0001], ["Si", 0.6674, 0.3331, 0.0], ["Si", 0.8319, 0.6647, 0.9996], ["Si", 0.8273, 0.1612, 0.0011], ["C", 0.1665, 0.6685, 0.0136], ["C", 0.3298, 0.0032, 0.0142], ["C", 0.165, 0.1686, 0.0144], ["C", 0.3318, 0.5029, 0.014], ["C", 0.4996, 0.8368, 0.0124], ["C", 0.501, 0.3352, 0.015], ["C", 0.6662, 0.6688, 0.0133], ["C", 0.8334, 0.9988, 0.014], ["C", 0.6646, 0.1666, 0.0145], ["C", 0.8339, 0.5004, 0.0138], ["C", 0.9983, 0.833, 0.0133], ["C", 0.9984, 0.333, 0.0125], ["Si", 0.1666, 0.6671, 0.0553], ["Si", 0.3327, 0.0004, 0.0559], ["Si", 0.1659, 0.1667, 0.0561], ["Si", 0.3328, 0.5008, 0.0559], ["Si", 0.5001, 0.834, 0.0549], ["Si", 0.5005, 0.3335, 0.0563], ["Si", 0.667, 0.6676, 0.0555], ["Si", 0.833, 0.9993, 0.0555], ["Si", 0.6662, 0.1664, 0.0558], ["Si", 0.8338, 0.5004, 0.0555], ["Si", 0.9995, 0.833, 0.0552], ["Si", 0.9998, 0.3333, 0.0554], ["C", 0.1667, 0.5, 0.0694], ["C", 0.3333, 0.8333, 0.0694], ["C", 0.1667, 1.0, 0.0694], ["C", 0.3333, 0.3333, 0.0694], ["C", 0.5, 0.6667, 0.0694], ["C", 0.5, 0.1667, 0.0694], ["C", 0.6667, 0.5, 0.0694], ["C", 0.8333, 0.8333, 0.0694], ["C", 0.6667, 1.0, 0.0694], ["C", 0.8333, 0.3333, 0.0694], ["C", 0.0, 0.6667, 0.0694], ["C", 0.0, 0.1667, 0.0694], ["Si", 0.1667, 0.5, 0.1112], ["Si", 0.3333, 0.8333, 0.1112], ["Si", 0.1667, 1.0, 0.1112], ["Si", 0.3333, 0.3333, 0.1112], ["Si", 0.5, 0.6667, 0.1112], ["Si", 0.5, 0.1667, 0.1112], ["Si", 0.6667, 0.5, 0.1112], ["Si", 0.8333, 0.8333, 0.1112], ["Si", 0.6667, 1.0, 0.1112], ["Si", 0.8333, 0.3333, 0.1112], ["Si", 0.0, 0.6667, 0.1112], ["Si", 0.0, 0.1667, 0.1112], ["C", 0.1667, 0.6667, 0.1251], ["C", 0.3333, 0.0, 0.1251], ["C", 0.1667, 0.1667, 0.1251], ["C", 0.3333, 0.5, 0.1251], ["C", 0.5, 0.8333, 0.1251], ["C", 0.5, 0.3333, 0.1251], ["C", 0.6667, 0.6667, 0.1251], ["C", 0.8333, 0.0, 0.1251], ["C", 0.6667, 0.1667, 0.1251], ["C", 0.8333, 0.5, 0.1251], ["C", 0.0, 0.8333, 0.1251], ["C", 0.0, 0.3333, 0.1251], ["Si", 0.1667, 0.6667, 0.1667], ["Si", 0.3333, 0.0, 0.1667], ["Si", 0.1667, 0.1667, 0.1667], ["Si", 0.3333, 0.5, 0.1667], ["Si", 0.5, 0.8333, 0.1667], ["Si", 0.5, 0.3333, 0.1667], ["Si", 0.6667, 0.6667, 0.1667], ["Si", 0.8333, 0.0, 0.1667], ["Si", 0.6667, 0.1667, 0.1667], ["Si", 0.8333, 0.5, 0.1667], ["Si", 0.0, 0.8333, 0.1667], ["Si", 0.0, 0.3333, 0.1667], ["C", 1.0, 0.5, 0.1805], ["C", 0.1667, 0.8333, 0.1805], ["C", 0.0, 0.0, 0.1805], ["C", 0.1667, 0.3333, 0.1805], ["C", 0.3333, 0.6667, 0.1805], ["C", 0.3333, 0.1667, 0.1805], ["C", 0.5, 0.5, 0.1805], ["C", 0.6667, 0.8333, 0.1805], ["C", 0.5, 1.0, 0.1805], ["C", 0.6667, 0.3333, 0.1805], ["C", 0.8333, 0.6667, 0.1805], ["C", 0.8333, 0.1667, 0.1805], ["Si", 1.0, 0.5, 0.2223], ["Si", 0.1667, 0.8333, 0.2223], ["Si", 0.0, 0.0, 0.2223], ["Si", 0.1667, 0.3333, 0.2223], ["Si", 0.3333, 0.6667, 0.2223], ["Si", 0.3333, 0.1667, 0.2223], ["Si", 0.5, 0.5, 0.2223], ["Si", 0.6667, 0.8333, 0.2223], ["Si", 0.5, 1.0, 0.2223], ["Si", 0.6667, 0.3333, 0.2223], ["Si", 0.8333, 0.6667, 0.2223], ["Si", 0.8333, 0.1667, 0.2223], ["C", 0.1667, 0.6667, 0.2362], ["C", 0.3333, 0.0, 0.2362], ["C", 0.1667, 0.1667, 0.2362], ["C", 0.3333, 0.5, 0.2362], ["C", 0.5, 0.8333, 0.2362], ["C", 0.5, 0.3333, 0.2362], ["C", 0.6667, 0.6667, 0.2362], ["C", 0.8333, 0.0, 0.2362], ["C", 0.6667, 0.1667, 0.2362], ["C", 0.8333, 0.5, 0.2362], ["C", 0.0, 0.8333, 0.2362], ["C", 0.0, 0.3333, 0.2362], ["H", 0.1667, 0.6667, 0.2599], ["H", 0.3333, 0.0, 0.2599], ["H", 0.1667, 0.1667, 0.2599], ["H", 0.3333, 0.5, 0.2599], ["H", 0.5, 0.8333, 0.2599], ["H", 0.5, 0.3333, 0.2599], ["H", 0.6667, 0.6667, 0.2599], ["H", 0.8333, 0.0, 0.2599], ["H", 0.6667, 0.1667, 0.2599], ["H", 0.8333, 0.5, 0.2599], ["H", 0.0, 0.8333, 0.2599], ["H", 0.0, 0.3333, 0.2599], ["O", 0.3404, 0.6923, 0.6423], ["Sm", 0.0445, 0.3834, 0.857], ["O", 0.8423, 0.1802, 0.6419], ["Sm", 0.8247, 0.3635, 0.6768], ["O", 0.2536, 0.1272, 0.7033], ["Sm", 0.042, 0.7269, 0.6752], ["O", 0.2288, 0.0537, 0.8829], ["O", 0.4957, 0.914, 0.7174], ["O", 0.6646, 0.3338, 0.9647], ["O", 0.9963, 0.8391, 0.8523], ["O", 0.5388, 0.1807, 0.6883], ["O", 0.5399, 0.558, 0.7425], ["Sm", 0.6747, 0.3439, 0.8094], ["O", 0.5028, 0.8485, 0.7887], ["O", 0.361, 0.1712, 0.6411], ["O", 0.3852, 0.3539, 0.9172], ["Sm", 0.6526, 0.4772, 0.9329], ["Sm", 0.5089, 0.8475, 0.6709], ["O", 0.377, 0.8903, 0.9115], ["O", 0.8462, 0.6725, 0.6425], ["O", 0.3248, 0.6679, 0.9624], ["Sm", 0.4882, 0.2971, 0.7264], ["O", 0.8278, 0.869, 0.8077], ["O", 0.6463, 0.3734, 0.8915], ["O", 0.8511, 0.7142, 0.7608], ["Sm", 0.347, 0.0776, 0.8387], ["O", 0.1236, 0.5388, 0.8217], ["O", 0.0322, 0.2162, 0.8305], ["Si", 0.0584, 0.9245, 0.8826], ["O", 0.7726, 0.2145, 0.9082], ["O", 0.5242, 0.1012, 0.8106], ["O", 0.0569, 0.9683, 0.7463], ["O", 0.6489, 0.312, 0.6395], ["O", 0.3472, 0.0634, 0.7499], ["Si", 0.4199, 0.5669, 0.7221], ["O", 0.8194, 0.6549, 0.9635], ["O", 0.3291, 0.1958, 0.965], ["O", 0.1861, 0.3376, 0.9627], ["Sm", 0.2479, 0.2749, 0.6699], ["O", 0.8357, 0.2847, 0.7217], ["Si", 0.9043, 0.1011, 0.6653], ["Sm", 0.973, 0.3182, 0.9362], ["O", 0.1769, 0.8467, 0.7162], ["O", 0.6782, 0.8468, 0.9622], ["O", 0.5773, 0.6767, 0.8441], ["O", 0.9837, 0.5105, 0.6427], ["Sm", 0.9183, 0.0985, 0.7922], ["O", 0.4092, 0.5418, 0.7956], ["Sm", 0.2821, 0.019, 0.9306], ["Sm", 0.3709, 0.6645, 0.8278], ["Sm", 0.4971, 0.4803, 0.8699], ["O", 0.0138, 0.4898, 0.7655], ["O", 0.8791, 0.7803, 0.7034], ["Sm", 0.7643, 0.8749, 0.8556], ["O", 0.7873, 0.9085, 0.7471], ["O", 0.6981, 0.0072, 0.8305], ["O", 0.4758, 0.322, 0.8336], ["Si", 0.8907, 0.8436, 0.7363], ["O", 0.7595, 0.0011, 0.6844], ["O", 0.0079, 0.0035, 0.9634], ["O", 0.4903, 0.4789, 0.643], ["O", 0.1602, 0.3521, 0.6392], ["Si", 0.6952, 0.2584, 0.8815], ["O", 0.0077, 0.5019, 0.9631], ["O", 0.2883, 0.4558, 0.8541], ["O", 0.6396, 0.3639, 0.7638], ["O", 0.1619, 0.7535, 0.7887], ["Sm", 0.6725, 0.6333, 0.6732], ["O", 0.9881, 0.0339, 0.6445], ["Sm", 0.2534, 0.3161, 0.8076], ["O", 0.4822, 0.0196, 0.9643], ["O", 0.5346, 0.1069, 0.8766], ["Si", 0.6068, 0.0126, 0.8027], ["Si", 0.4719, 0.9294, 0.8801], ["O", 0.9413, 0.9754, 0.893], ["Sm", 0.1766, 0.6774, 0.9313], ["O", 0.1027, 0.268, 0.7685], ["Si", 0.047, 0.5813, 0.7956], ["Sm", 0.6274, 0.9939, 0.936], ["Sm", 0.8415, 0.5134, 0.7398], ["Si", 0.505, 0.169, 0.6542], ["O", 0.3046, 0.6077, 0.7365], ["O", 0.3681, 0.8551, 0.8525], ["O", 0.51, 0.6717, 0.695], ["Sm", 0.6267, 0.703, 0.7806], ["O", 0.0229, 0.2152, 0.6887], ["O", 0.8151, 0.149, 0.965], ["O", 0.6591, 0.8129, 0.6416], ["O", 0.6927, 0.4624, 0.7002], ["O", 0.6838, 0.656, 0.905], ["O", 0.3194, 0.3998, 0.7107], ["Si", 0.3366, 0.3447, 0.9504], ["Sm", 0.3258, 0.8229, 0.7485], ["O", 0.7959, 0.3159, 0.8524], ["O", 0.5042, 0.0253, 0.64], ["Sm", 0.7122, 0.056, 0.7286], ["O", 0.7282, 0.1151, 0.7781], ["O", 0.6039, 0.9041, 0.8896], ["Sm", 0.8532, 0.8314, 0.9329], ["O", 0.1848, 0.07, 0.8106], ["O", 0.177, 0.8417, 0.9639], ["O", 0.48, 0.4813, 0.966], ["O", 0.0625, 0.8307, 0.9119], ["Si", 0.2086, 0.005, 0.7279], ["O", 0.8934, 0.5652, 0.8066], ["Sm", 0.0135, 0.8397, 0.8028], ["O", 0.9967, 0.5435, 0.7029], ["O", 0.0865, 0.4801, 0.9038], ["O", 0.1804, 0.8573, 0.6411], ["Sm", 0.0836, 0.3852, 0.7303]]}, "structure_after_r2scan": {"lattice_angstrom": [[9.228, 5.328, 0.0], [-9.228, 5.328, 0.0], [0.0, 0.0, 45.302]], "sites_fractional": [["Si", 0.9975, 0.5007, 0.6057], ["Si", 0.1692, 0.8352, 0.6051], ["Si", 0.996, 0.0011, 0.6062], ["Si", 0.1647, 0.3402, 0.604], ["Si", 0.3292, 0.6662, 0.6061], ["Si", 0.337, 0.164, 0.6022], ["Si", 0.4946, 0.4934, 0.6059], ["Si", 0.6634, 0.8254, 0.6052], ["Si", 0.5007, 0.9989, 0.6011], ["Si", 0.6662, 0.3324, 0.602], ["Si", 0.8352, 0.667, 0.6051], ["Si", 0.8342, 0.1656, 0.6033], ["C", 0.1639, 0.666, 0.5911], ["C", 0.3339, 0.9986, 0.5892], ["C", 0.1673, 0.167, 0.5928], ["C", 0.3341, 0.5021, 0.5909], ["C", 0.4997, 0.8316, 0.5909], ["C", 0.4994, 0.3316, 0.5897], ["C", 0.6648, 0.661, 0.5915], ["C", 0.8309, 0.997, 0.5912], ["C", 0.6688, 0.1665, 0.5896], ["C", 0.8319, 0.4998, 0.5907], ["C", 0.0006, 0.8368, 0.592], ["C", 0.9966, 0.3338, 0.5902], ["Si", 0.1659, 0.6661, 0.5498], ["Si", 0.3328, 0.9992, 0.5484], ["Si", 0.1666, 0.1664, 0.5498], ["Si", 0.3338, 0.501, 0.5497], ["Si", 0.4997, 0.8323, 0.5493], ["Si", 0.5, 0.3337, 0.5487], ["Si", 0.6659, 0.6651, 0.5498], ["Si", 0.8329, 0.9989, 0.5495], ["Si", 0.6677, 0.1668, 0.5484], ["Si", 0.8332, 0.5002, 0.5492], ["Si", 0.9999, 0.8342, 0.5499], ["Si", 0.9994, 0.3341, 0.5492], ["C", 0.1667, 0.5, 0.5356], ["C", 0.3333, 0.8333, 0.5356], ["C", 0.1667, 1.0, 0.5356], ["C", 0.3333, 0.3333, 0.5356], ["C", 0.5, 0.6667, 0.5356], ["C", 0.5, 0.1667, 0.5356], ["C", 0.6667, 0.5, 0.5356], ["C", 0.8333, 0.8333, 0.5356], ["C", 0.6667, 1.0, 0.5356], ["C", 0.8333, 0.3333, 0.5356], ["C", 0.0, 0.6667, 0.5356], ["C", 0.0, 0.1667, 0.5356], ["Si", 0.1667, 0.5, 0.4938], ["Si", 0.3333, 0.8333, 0.4938], ["Si", 0.1667, 1.0, 0.4938], ["Si", 0.3333, 0.3333, 0.4938], ["Si", 0.5, 0.6667, 0.4938], ["Si", 0.5, 0.1667, 0.4938], ["Si", 0.6667, 0.5, 0.4938], ["Si", 0.8333, 0.8333, 0.4938], ["Si", 0.6667, 1.0, 0.4938], ["Si", 0.8333, 0.3333, 0.4938], ["Si", 0.0, 0.6667, 0.4938], ["Si", 0.0, 0.1667, 0.4938], ["C", 0.1667, 0.6667, 0.4798], ["C", 0.3333, 0.0, 0.4798], ["C", 0.1667, 0.1667, 0.4798], ["C", 0.3333, 0.5, 0.4798], ["C", 0.5, 0.8333, 0.4798], ["C", 0.5, 0.3333, 0.4798], ["C", 0.6667, 0.6667, 0.4798], ["C", 0.8333, 0.0, 0.4798], ["C", 0.6667, 0.1667, 0.4798], ["C", 0.8333, 0.5, 0.4798], ["C", 0.0, 0.8333, 0.4798], ["C", 0.0, 0.3333, 0.4798], ["Si", 0.1667, 0.6667, 0.4382], ["Si", 0.3333, 0.0, 0.4382], ["Si", 0.1667, 0.1667, 0.4382], ["Si", 0.3333, 0.5, 0.4382], ["Si", 0.5, 0.8333, 0.4382], ["Si", 0.5, 0.3333, 0.4382], ["Si", 0.6667, 0.6667, 0.4382], ["Si", 0.8333, 0.0, 0.4382], ["Si", 0.6667, 0.1667, 0.4382], ["Si", 0.8333, 0.5, 0.4382], ["Si", 0.0, 0.8333, 0.4382], ["Si", 0.0, 0.3333, 0.4382], ["C", 1.0, 0.5, 0.4244], ["C", 0.1667, 0.8333, 0.4244], ["C", 0.0, 0.0, 0.4244], ["C", 0.1667, 0.3333, 0.4244], ["C", 0.3333, 0.6667, 0.4244], ["C", 0.3333, 0.1667, 0.4244], ["C", 0.5, 0.5, 0.4244], ["C", 0.6667, 0.8333, 0.4244], ["C", 0.5, 1.0, 0.4244], ["C", 0.6667, 0.3333, 0.4244], ["C", 0.8333, 0.6667, 0.4244], ["C", 0.8333, 0.1667, 0.4244], ["Si", 1.0, 0.5, 0.3826], ["Si", 0.1667, 0.8333, 0.3826], ["Si", 0.0, 0.0, 0.3826], ["Si", 0.1667, 0.3333, 0.3826], ["Si", 0.3333, 0.6667, 0.3826], ["Si", 0.3333, 0.1667, 0.3826], ["Si", 0.5, 0.5, 0.3826], ["Si", 0.6667, 0.8333, 0.3826], ["Si", 0.5, 1.0, 0.3826], ["Si", 0.6667, 0.3333, 0.3826], ["Si", 0.8333, 0.6667, 0.3826], ["Si", 0.8333, 0.1667, 0.3826], ["C", 0.1667, 0.6667, 0.3687], ["C", 0.3333, 0.0, 0.3687], ["C", 0.1667, 0.1667, 0.3687], ["C", 0.3333, 0.5, 0.3687], ["C", 0.5, 0.8333, 0.3687], ["C", 0.5, 0.3333, 0.3687], ["C", 0.6667, 0.6667, 0.3687], ["C", 0.8333, 0.0, 0.3687], ["C", 0.6667, 0.1667, 0.3687], ["C", 0.8333, 0.5, 0.3687], ["C", 0.0, 0.8333, 0.3687], ["C", 0.0, 0.3333, 0.3687], ["H", 0.1667, 0.6667, 0.3451], ["H", 0.3333, 0.0, 0.3451], ["H", 0.1667, 0.1667, 0.3451], ["H", 0.3333, 0.5, 0.3451], ["H", 0.5, 0.8333, 0.3451], ["H", 0.5, 0.3333, 0.3451], ["H", 0.6667, 0.6667, 0.3451], ["H", 0.8333, 0.0, 0.3451], ["H", 0.6667, 0.1667, 0.3451], ["H", 0.8333, 0.5, 0.3451], ["H", 0.0, 0.8333, 0.3451], ["H", 0.0, 0.3333, 0.3451], ["Si", 0.0007, 0.501, 0.9995], ["Si", 0.1662, 0.8342, 0.0], ["Si", 0.0023, 0.0041, 0.9995], ["Si", 0.1704, 0.3351, 0.0021], ["Si", 0.3345, 0.6702, 0.9981], ["Si", 0.3345, 0.1716, 0.0035], ["Si", 0.501, 0.501, 0.0031], ["Si", 0.6704, 0.8329, 0.9998], ["Si", 0.4962, 0.005, 0.0005], ["Si", 0.6686, 0.3317, 0.0004], ["Si", 0.8339, 0.6627, 0.0], ["Si", 0.8244, 0.1577, 0.0017], ["C", 0.1673, 0.6673, 0.0134], ["C", 0.3303, 0.002, 0.0146], ["C", 0.1669, 0.1688, 0.0151], ["C", 0.3341, 0.5034, 0.0143], ["C", 0.502, 0.8364, 0.0124], ["C", 0.5028, 0.3352, 0.0154], ["C", 0.6681, 0.6663, 0.014], ["C", 0.8343, 0.9979, 0.0147], ["C", 0.6642, 0.1657, 0.0152], ["C", 0.8353, 0.499, 0.0142], ["C", 0.999, 0.8338, 0.0132], ["C", 0.9989, 0.3307, 0.0124], ["Si", 0.1666, 0.6668, 0.0552], ["Si", 0.3327, 0.0001, 0.056], ["Si", 0.166, 0.1666, 0.0563], ["Si", 0.3332, 0.501, 0.0559], ["Si", 0.5005, 0.834, 0.0549], ["Si", 0.501, 0.3335, 0.0564], ["Si", 0.6672, 0.6669, 0.0558], ["Si", 0.8332, 0.999, 0.0558], ["Si", 0.6659, 0.1662, 0.0561], ["Si", 0.834, 0.5, 0.0556], ["Si", 0.9995, 0.8331, 0.0551], ["Si", 0.9997, 0.3328, 0.0553], ["C", 0.1667, 0.5, 0.0694], ["C", 0.3333, 0.8333, 0.0694], ["C", 0.1667, 1.0, 0.0694], ["C", 0.3333, 0.3333, 0.0694], ["C", 0.5, 0.6667, 0.0694], ["C", 0.5, 0.1667, 0.0694], ["C", 0.6667, 0.5, 0.0694], ["C", 0.8333, 0.8333, 0.0694], ["C", 0.6667, 1.0, 0.0694], ["C", 0.8333, 0.3333, 0.0694], ["C", 0.0, 0.6667, 0.0694], ["C", 0.0, 0.1667, 0.0694], ["Si", 0.1667, 0.5, 0.1112], ["Si", 0.3333, 0.8333, 0.1112], ["Si", 0.1667, 1.0, 0.1112], ["Si", 0.3333, 0.3333, 0.1112], ["Si", 0.5, 0.6667, 0.1112], ["Si", 0.5, 0.1667, 0.1112], ["Si", 0.6667, 0.5, 0.1112], ["Si", 0.8333, 0.8333, 0.1112], ["Si", 0.6667, 1.0, 0.1112], ["Si", 0.8333, 0.3333, 0.1112], ["Si", 0.0, 0.6667, 0.1112], ["Si", 0.0, 0.1667, 0.1112], ["C", 0.1667, 0.6667, 0.1251], ["C", 0.3333, 0.0, 0.1251], ["C", 0.1667, 0.1667, 0.1251], ["C", 0.3333, 0.5, 0.1251], ["C", 0.5, 0.8333, 0.1251], ["C", 0.5, 0.3333, 0.1251], ["C", 0.6667, 0.6667, 0.1251], ["C", 0.8333, 0.0, 0.1251], ["C", 0.6667, 0.1667, 0.1251], ["C", 0.8333, 0.5, 0.1251], ["C", 0.0, 0.8333, 0.1251], ["C", 0.0, 0.3333, 0.1251], ["Si", 0.1667, 0.6667, 0.1667], ["Si", 0.3333, 0.0, 0.1667], ["Si", 0.1667, 0.1667, 0.1667], ["Si", 0.3333, 0.5, 0.1667], ["Si", 0.5, 0.8333, 0.1667], ["Si", 0.5, 0.3333, 0.1667], ["Si", 0.6667, 0.6667, 0.1667], ["Si", 0.8333, 0.0, 0.1667], ["Si", 0.6667, 0.1667, 0.1667], ["Si", 0.8333, 0.5, 0.1667], ["Si", 0.0, 0.8333, 0.1667], ["Si", 0.0, 0.3333, 0.1667], ["C", 1.0, 0.5, 0.1805], ["C", 0.1667, 0.8333, 0.1805], ["C", 0.0, 0.0, 0.1805], ["C", 0.1667, 0.3333, 0.1805], ["C", 0.3333, 0.6667, 0.1805], ["C", 0.3333, 0.1667, 0.1805], ["C", 0.5, 0.5, 0.1805], ["C", 0.6667, 0.8333, 0.1805], ["C", 0.5, 1.0, 0.1805], ["C", 0.6667, 0.3333, 0.1805], ["C", 0.8333, 0.6667, 0.1805], ["C", 0.8333, 0.1667, 0.1805], ["Si", 1.0, 0.5, 0.2223], ["Si", 0.1667, 0.8333, 0.2223], ["Si", 0.0, 0.0, 0.2223], ["Si", 0.1667, 0.3333, 0.2223], ["Si", 0.3333, 0.6667, 0.2223], ["Si", 0.3333, 0.1667, 0.2223], ["Si", 0.5, 0.5, 0.2223], ["Si", 0.6667, 0.8333, 0.2223], ["Si", 0.5, 1.0, 0.2223], ["Si", 0.6667, 0.3333, 0.2223], ["Si", 0.8333, 0.6667, 0.2223], ["Si", 0.8333, 0.1667, 0.2223], ["C", 0.1667, 0.6667, 0.2362], ["C", 0.3333, 0.0, 0.2362], ["C", 0.1667, 0.1667, 0.2362], ["C", 0.3333, 0.5, 0.2362], ["C", 0.5, 0.8333, 0.2362], ["C", 0.5, 0.3333, 0.2362], ["C", 0.6667, 0.6667, 0.2362], ["C", 0.8333, 0.0, 0.2362], ["C", 0.6667, 0.1667, 0.2362], ["C", 0.8333, 0.5, 0.2362], ["C", 0.0, 0.8333, 0.2362], ["C", 0.0, 0.3333, 0.2362], ["H", 0.1667, 0.6667, 0.2599], ["H", 0.3333, 0.0, 0.2599], ["H", 0.1667, 0.1667, 0.2599], ["H", 0.3333, 0.5, 0.2599], ["H", 0.5, 0.8333, 0.2599], ["H", 0.5, 0.3333, 0.2599], ["H", 0.6667, 0.6667, 0.2599], ["H", 0.8333, 0.0, 0.2599], ["H", 0.6667, 0.1667, 0.2599], ["H", 0.8333, 0.5, 0.2599], ["H", 0.0, 0.8333, 0.2599], ["H", 0.0, 0.3333, 0.2599], ["O", 0.3291, 0.6794, 0.6412], ["Sm", 0.0285, 0.3307, 0.8593], ["O", 0.8351, 0.1602, 0.6405], ["Sm", 0.833, 0.3365, 0.676], ["O", 0.2352, 0.0935, 0.7019], ["Sm", 0.0401, 0.7078, 0.6737], ["O", 0.2453, 0.059, 0.8843], ["O", 0.4801, 0.8894, 0.7185], ["O", 0.6672, 0.3274, 0.9652], ["O", 0.0552, 0.837, 0.852], ["O", 0.5346, 0.1569, 0.6868], ["O", 0.5576, 0.5461, 0.7375], ["Sm", 0.6642, 0.2916, 0.8075], ["O", 0.5094, 0.8157, 0.7863], ["O", 0.3638, 0.1612, 0.6397], ["O", 0.3853, 0.346, 0.9182], ["Sm", 0.6574, 0.4718, 0.932], ["Sm", 0.4982, 0.8386, 0.6703], ["O", 0.3848, 0.8789, 0.9123], ["O", 0.8475, 0.6701, 0.641], ["O", 0.3324, 0.6707, 0.9624], ["Sm", 0.482, 0.2742, 0.7249], ["O", 0.8236, 0.8218, 0.811], ["O", 0.6398, 0.3362, 0.8931], ["O", 0.8527, 0.6929, 0.7602], ["Sm", 0.3211, 0.0213, 0.8377], ["O", 0.105, 0.4624, 0.8184], ["O", 0.02, 0.1574, 0.8337], ["Si", 0.0799, 0.9204, 0.8826], ["O", 0.7795, 0.1857, 0.9064], ["O", 0.4978, 0.0444, 0.8085], ["O", 0.0505, 0.9491, 0.747], ["O", 0.6492, 0.3055, 0.6389], ["O", 0.3406, 0.045, 0.7494], ["Si", 0.426, 0.5469, 0.72], ["O", 0.8261, 0.6491, 0.964], ["O", 0.3348, 0.1986, 0.9665], ["O", 0.1945, 0.3398, 0.9637], ["Sm", 0.2424, 0.2556, 0.6672], ["O", 0.8331, 0.2684, 0.7251], ["Si", 0.8955, 0.0812, 0.6643], ["Sm", 0.9781, 0.3009, 0.9383], ["O", 0.1612, 0.8178, 0.7185], ["O", 0.6839, 0.8311, 0.9635], ["O", 0.5673, 0.6285, 0.8403], ["O", 0.9812, 0.5021, 0.6412], ["Sm", 0.9108, 0.0547, 0.7929], ["O", 0.3936, 0.5049, 0.7921], ["Sm", 0.3028, 0.0247, 0.9318], ["Sm", 0.3552, 0.6289, 0.8268], ["Sm", 0.4843, 0.4314, 0.8679], ["O", 0.0612, 0.5191, 0.7614], ["O", 0.8776, 0.7688, 0.7033], ["Sm", 0.7538, 0.8289, 0.8585], ["O", 0.7808, 0.8822, 0.7485], ["O", 0.6776, 0.9578, 0.8316], ["O", 0.4641, 0.2772, 0.8315], ["Si", 0.8865, 0.8229, 0.7366], ["O", 0.7551, 0.9884, 0.6849], ["O", 0.0129, 0.0205, 0.9638], ["O", 0.4841, 0.4665, 0.6416], ["O", 0.153, 0.3488, 0.6388], ["Si", 0.6932, 0.227, 0.8814], ["O", 0.0059, 0.4955, 0.9631], ["O", 0.2783, 0.4157, 0.8535], ["O", 0.6345, 0.3435, 0.7628], ["O", 0.1842, 0.7203, 0.7996], ["Sm", 0.6709, 0.6165, 0.6733], ["O", 0.9853, 0.0217, 0.6436], ["Sm", 0.2435, 0.2797, 0.8071], ["O", 0.4809, 0.0174, 0.9648], ["O", 0.538, 0.0759, 0.8745], ["Si", 0.5968, 0.9723, 0.8032], ["Si", 0.4714, 0.9007, 0.8805], ["O", 0.9568, 0.9637, 0.8907], ["Sm", 0.1722, 0.6684, 0.9297], ["O", 0.0869, 0.2377, 0.7689], ["Si", 0.0554, 0.5475, 0.7962], ["Sm", 0.6188, 0.9663, 0.9372], ["Sm", 0.8482, 0.4925, 0.7393], ["Si", 0.5072, 0.16, 0.6528], ["O", 0.3129, 0.5812, 0.7361], ["O", 0.3576, 0.8161, 0.8552], ["O", 0.4953, 0.6497, 0.6919], ["Sm", 0.6225, 0.662, 0.7821], ["O", 0.0131, 0.2028, 0.6866], ["O", 0.8016, 0.1362, 0.9662], ["O", 0.6585, 0.8096, 0.6407], ["O", 0.7058, 0.4438, 0.6978], ["O", 0.7092, 0.6571, 0.9011], ["O", 0.3267, 0.3762, 0.7099], ["Si", 0.3426, 0.3451, 0.9516], ["Sm", 0.3064, 0.7786, 0.7504], ["O", 0.7895, 0.2874, 0.8519], ["O", 0.5063, 0.0194, 0.6379], ["Sm", 0.7003, 0.0325, 0.7312], ["O", 0.7253, 0.099, 0.7823], ["O", 0.5968, 0.8669, 0.8904], ["Sm", 0.8719, 0.8328, 0.9336], ["O", 0.1762, 0.0368, 0.8054], ["O", 0.1732, 0.8404, 0.9642], ["O", 0.4857, 0.4838, 0.9661], ["O", 0.0783, 0.8253, 0.9118], ["Si", 0.2001, 0.9813, 0.7282], ["O", 0.8952, 0.5234, 0.8029], ["Sm", 0.014, 0.8029, 0.8011], ["O", 0.0121, 0.5178, 0.7013], ["O", 0.0867, 0.4618, 0.9039], ["O", 0.1837, 0.8536, 0.6403], ["Sm", 0.0891, 0.3634, 0.7291]]}, "definitions": "The barrier for holes is the channel's valence edge less the insulator's, and that for electrons is the insulator's conduction edge less the channel's. By our own rule, the glass's valence edge passes over one filled level for every 20 anions, which in oxides usually puts it 0.2 to 0.7 eV under the highest, and with nitrogen can put it further. Its conduction edge passes over up to as many empty levels that are spread over fewer than ten atoms.", "run_times": ["r²SCAN and HSE06 on the channel's crystal in our DFT code (8 atoms): 8 s on 16 vCPUs (Intel Xeon).", "melt, quench and vibrations of the glass with PET-MAD, 6 runs (98 atoms): 965 to 2,039 s each on 4 vCPUs (AMD EPYC, Intel Xeon).", "r²SCAN relaxation of the glass in our DFT code, 6 runs (98 atoms): 148 to 1,023 s each on 16 vCPUs (Intel Xeon).", "levels of the glass in our DFT code, once with HSE06 and twice with dielectric-dependent PBE0, 6 runs (98 atoms): 251 to 638 s each on 16 vCPUs (Intel Xeon).", "melt and quench of the insulator on the channel with PET-MAD, 10 runs (278 atoms): 823 to 2,029 s each on 16 vCPUs (AMD EPYC, Intel Xeon).", "r²SCAN relaxation of the stack in our DFT code, 10 runs (374 atoms): 211 to 710 s each on 16 vCPUs (Intel Xeon)."]}